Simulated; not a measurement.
{"formula": "Ba2AuAs", "space_group": "Fm-3m", "property": "orbital make-up of the electronic states", "method": {"name": "r²SCAN+rVV10, with Löwdin's projections of the states", "program": "our DFT code", "known_error": "In our tests on 61 crystals, our DFT code and VASP agreed within 0.05 eV on a centre and 1 point on a share nine times in ten, but another choice of orbitals often changes a share by 10 to 60% of itself, and typically moves a centre by 0.1 eV, or by 0.3 for an early metal's d and 0.7 for a metal's p."}, "notes": ["Our DFT code projects the states on free atoms' orbitals, made orthogonal by Löwdin's method, and our own script averages over energy, so counts and shares are approximate.", "A shell's centre is the mean energy of the middle 80% of its filled states, over all its element's atoms, and its marks are the means around their 10% and 90% points. Its count includes its share of the bonds, so a formally empty shell has one too.", "Energies are from the valence-band top, and states are counted down to −12 eV, or −17 for Ba 5p, As 4s and As 4p. A shell may have gaps between its marks, so its centre is a mean and needn't be a level. Weight in a distant band can pull a mark far out, and the centre too.", "The shares of the highest filled and the lowest empty state are means over any states that are degenerate with them. Those within 0.3 eV can differ, since a flatter band nearby can outweigh that state.", "The rest of the states lies in shells that aren't named, such as most elements' outer s, or in no orbital, as between the atoms. Most metals' empty p shells aren't projected on, so their neighbours' counts and shares take in part of that weight.", "The empty d shell of Ba is projected on for the shares, and not for the counts.", "The d shell of Ba is wide enough to take in part of the neighbours' states, so its weight in the filled states can be too high.", "These states are calculated without spin–orbit coupling, which would split Au 5d and Ba 5p."], "caution": "The crystal's structure or ground state is in some doubt; see the notes after the results.", "structure": {"cell": {"a": 7.918}, "sites": [["Ba", "8c", 0.25, 0.25, 0.25], ["Au", "4a", 0, 0, 0], ["As", "4b", 0.5, 0.5, 0.5]], "relaxed_in": "r²SCAN+rVV10", "starting_structure": "a calculated one from the Open Quantum Materials Database"}, "values": {"filled_shells": {"Ba 5p": {"electrons_per_atom": 6.0, "centre_eV": -13.45, "lower_mark_eV": -13.9, "upper_mark_eV": -13.0}, "Au 5d": {"electrons_per_atom": 9.9, "centre_eV": -3.83, "lower_mark_eV": -3.9, "upper_mark_eV": -3.7}, "As 4s": {"electrons_per_atom": 1.8, "centre_eV": -9.12, "lower_mark_eV": -9.8, "upper_mark_eV": -8.9}, "As 4p": {"electrons_per_atom": 4.8, "centre_eV": -1.02, "lower_mark_eV": -2.5, "upper_mark_eV": -0.5}}, "shares_within_0.3_eV_of_the_valence_band_top_percent": {"As 4p": 61, "Ba 5d": 16, "Au 5d": 2, "As 4s": 1, "the rest": 21}, "shares_within_0.3_eV_of_the_conduction_band_bottom_percent": {"Ba 5d": 67, "As 4s": 9, "As 4p": 5, "Au 5d": 1, "the rest": 18}, "shares_of_the_highest_filled_state_percent": {"As 4p": 69, "Ba 5d": 9, "Au 5d": 2, "the rest": 19}, "shares_of_the_lowest_empty_state_percent": {"Ba 5d": 71, "As 4s": 11, "the rest": 18}}, "ground_state": {"method": "r²SCAN+rVV10", "program": "our DFT code", "energy_above_hull_meV_per_atom": 16, "magnetic_order": "none"}, "notes_on_the_results": {"notes": ["The highest energy at which Ba 5p holds most of the states is −12.99 eV, and the next band begins 3.50 eV above that.", "The remaining notes are on the crystal's structure and ground state.", "At its size, the gap in r²SCAN+rVV10 is typically 20 to 40% too narrow, by our tests, and can be under half the real one."]}, "run_times": {"this_property": ["Our DFT code, r²SCAN+rVV10 single point with density of states, 2 runs (4 atoms, 6×6×6 k-mesh, 12×12×12 k-mesh for the density of states): 14 s each on 4 vCPUs (AMD EPYC).", "Of these, the runs added for the analysis of the shells (methods run: r²SCAN+rVV10) used 56 vCPU-seconds.", "Of these, the runs added for the analysis of the band edges (methods run: r²SCAN+rVV10) used 56 vCPU-seconds.", "A calculation may also rest on runs that weren't added for it."]}}